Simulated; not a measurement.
{"material": "amorphous SiO₂/largely crystalline HfO₂ with an oxide layer of 75% Te and 25% Sr", "family": "dipole layers between amorphous silica and largely crystalline hafnia", "design": {"dopant": "Sr", "codopant": "Te", "share": 75}, "added_cations_1e14_per_cm2": {"Sr": 1.81, "Te": 5.44}, "method": "Learned potentials made this structure. NEP89 quenched the two films, and PET-MAD relaxed them, and then, with every mass set to 25 u, melted the middle of the stack at 5000 K, held it at 3200 K for 4.5 ps, cooled it to 1400 K in 9 ps and then to 100 K, and relaxed it. r²SCAN at 500 eV (PAW, Γ point, dipole correction) then relaxed it for up to 12 steps, towards 0.12 eV/Å. Atoms tagged 0 stayed where the potentials put them, and those tagged 2 moved as one body. The undoped stacks' and crystalline oxides' values were calculated beforehand in the DFT code, with the same PAW files. A threshold shift is the vacuum step of a blank, which is the same stack with a layer of HfO₂, less this stack's.", "check_against_measurements": "This method missed its check: for six elements, differences between mean shifts were 0.32 V off, where 0.25 was allowed and predicting no change gives 0.44. That supports a large change's direction, and not its size. The other quantities are unchecked. Measured with Sr alone, in other stacks: the most negative of five caps of unknown dose (Kirsch et al., Applied Physics Letters, 2008), whose shifts were 0.25 to 0.6 V in size (Sivasubramani et al., VLSI Symposium 2007). No measured shift was compared for Te.", "limits": "There is no silicon channel, gate metal or fixed charge, and the layer was put at the interface by hand. The potentials have no explicit long-range electrostatics. PET-MAD's energies favour large dipoles more than r²SCAN's do, so it probably exaggerates differences between layers. The slab's free faces can set its gap. The melt's height is fixed by an assumed volume for each oxide, which the added thickness mostly repeats.", "note": "This is one small glass. Its step scatters from glass to glass by 0.6 to 1.2 V, depending on the layer, so only the mean of many is a prediction. A state's shares are as the DFT code divides it among the atoms, and another division would give other shares.", "zero_of_the_shifts": "The blank only adds HfO₂ to HfO₂, which should shift nothing, yet its vacuum step lies 0.26 ± 0.05 V from that of the stack with no layer, for an unknown cause. So the zero of these shifts is unsure by about that much, and those from the blank were mostly more negative than the measured ones.", "threshold_shift_of_all_cells_V": {"mean": -0.873, "standard_error": 0.079, "cells": 127, "mean_from_the_stack_with_no_layer": -0.61}, "r2SCAN": {"vacuum_step_hafnia_less_silica_eV": -1.195, "slab_gap_eV": 3.028, "highest_filled_state_shares": {"Si": 0.0, "O": 0.75, "Hf": 0.02, "Te": 0.22, "Sr": 0.01}, "lowest_empty_state_shares": {"Si": 0.0, "O": 0.41, "Hf": 0.05, "Te": 0.54, "Sr": 0.0}, "threshold_shift_V": -0.053, "largest_force_left_eV_per_angstrom": 0.148, "dopants": {"Sr": {"effective_coordination_number": 5.79, "oxygen_bond_angstrom": 2.531, "share_of_its_oxygens_on_Si": 0.6, "share_of_its_oxygens_on_Hf": 0.0}, "Te": {"effective_coordination_number": 3.22, "oxygen_bond_angstrom": 1.908, "share_of_its_oxygens_on_Si": 0.33, "share_of_its_oxygens_on_Hf": 0.44}}, "Si_O_Si_bridges": 45, "oxygens_on_one_Si": 8, "O_O_bonds": 0}, "structure_from_the_learned_potentials": {"cell_angstrom": [10.5, 10.5, 30.0], "elements": "Si O O O O O O Si O Si O O Si O Si Si O O O O O O O Si O Si Si Si O Si O O Si O Si O O O Si Si O O O O O O Si Si O O O O O O Si Si O O O O O Si Si O O O O Si O Si O Si Hf O O Hf O O Hf Hf Hf O O Hf O O Hf O O O O O O Hf Hf O O Hf O O O O O O O O Hf O O Hf O O Hf Hf O O Hf O O O O O O Hf O Hf O O O Hf O O O Hf Hf Hf Hf O O O O O Hf Hf O Te O O O O O O O Te Te O O Sr O Te O O Te Te O Sr", "tags": "1110101010101110100110010101011000111110100101100001110011010011010000012111122211122211212122121112111211122212212212112221211112122121212122221111111111111111111111", "positions_angstrom": [[8.362, 3.233, 11.441], [2.685, 10.203, 11.408], [4.79, 3.206, 14.677], [4.388, 4.452, 6.214], [2.419, 7.426, 11.617], [7.135, 4.186, 6.147], [2.046, 2.334, 11.891], [8.097, 5.47, 6.522], [9.857, 2.739, 11.276], [2.338, 1.19, 5.958], [6.34, 1.163, 9.962], [5.652, 2.505, 7.591], [5.457, 7.108, 9.761], [6.89, 6.313, 10.144], [9.784, 5.249, 12.933], [0.326, 8.301, 8.583], [8.136, 8.509, 11.826], [5.387, 7.601, 8.192], [7.51, 8.94, 7.125], [6.391, 10.313, 12.344], [3.615, 5.205, 12.593], [2.685, 3.723, 7.926], [7.8, 0.941, 7.716], [0.967, 3.412, 11.124], [9.202, 10.196, 5.57], [6.111, 1.196, 11.564], [0.176, 9.542, 5.901], [2.97, 5.881, 11.292], [9.549, 5.746, 5.822], [3.119, 1.274, 11.235], [9.883, 6.633, 12.121], [5.148, 8.707, 5.93], [6.307, 1.23, 8.363], [0.181, 9.492, 7.515], [1.827, 8.844, 11.092], [7.725, 3.749, 10.05], [9.636, 8.011, 9.695], [4.172, 6.214, 10.17], [7.355, 5.06, 9.218], [5.132, 10.328, 6.186], [8.377, 4.553, 12.423], [1.743, 5.409, 5.986], [5.978, 4.854, 8.428], [1.83, 4.845, 10.689], [0.517, 6.892, 7.793], [3.369, 1.675, 9.678], [4.457, 5.781, 16.982], [0.481, 6.482, 6.219], [0.49, 7.967, 5.433], [2.345, 2.781, 5.501], [3.814, 0.568, 5.641], [5.626, 8.357, 10.809], [1.626, 8.711, 9.478], [0.546, 4.271, 12.698], [2.765, 4.144, 6.356], [6.256, 7.944, 6.861], [0.787, 3.826, 16.082], [6.083, 7.845, 13.414], [8.501, 5.274, 8.098], [4.574, 1.578, 11.928], [6.557, 0.323, 5.523], [7.849, 10.387, 6.454], [6.55, 8.724, 12.101], [0.331, 9.018, 11.766], [1.267, 0.123, 5.329], [1.017, 2.725, 9.591], [5.297, 0.058, 7.812], [2.272, 2.344, 8.672], [1.971, 1.234, 7.542], [5.749, 4.013, 7.037], [7.004, 6.656, 6.242], [9.595, 8.042, 11.337], [10.007, 2.258, 24.236], [8.148, 7.744, 17.099], [7.167, 4.002, 20.965], [0.464, 5.764, 20.529], [9.906, 8.905, 18.649], [3.609, 4.007, 24.663], [2.167, 7.506, 23.141], [4.758, 5.755, 24.229], [3.146, 3.878, 19.41], [1.992, 9.447, 19.073], [4.076, 5.673, 18.732], [10.005, 5.757, 24.244], [6.007, 5.756, 22.644], [6.049, 0.505, 24.61], [0.477, 2.207, 20.522], [1.915, 4.054, 21.01], [8.858, 7.508, 24.671], [4.673, 7.514, 20.588], [8.861, 0.514, 24.671], [9.881, 4.026, 20.77], [8.858, 4.006, 24.666], [4.756, 9.253, 24.234], [0.607, 9.221, 20.512], [0.757, 9.251, 22.659], [1.886, 2.232, 19.096], [8.462, 4.038, 19.252], [1.953, 7.394, 17.567], [0.8, 4.009, 24.609], [7.137, 7.468, 21.028], [4.615, 4.078, 20.802], [7.159, 0.614, 20.987], [3.285, 9.254, 22.847], [7.308, 3.786, 14.955], [8.697, 4.099, 17.148], [3.308, 7.826, 19.053], [8.536, 2.258, 22.847], [0.801, 0.507, 24.609], [7.422, 7.508, 23.137], [3.382, 0.582, 17.115], [3.609, 7.505, 24.662], [10.008, 9.257, 24.246], [5.739, 5.782, 20.548], [8.535, 9.26, 22.86], [3.281, 5.756, 22.846], [8.321, 0.671, 19.233], [0.764, 2.256, 22.654], [7.068, 5.78, 19.061], [4.647, 0.578, 20.817], [0.755, 5.76, 22.657], [3.288, 2.254, 22.852], [6.05, 4.012, 24.609], [5.784, 2.312, 20.544], [3.61, 0.503, 24.665], [5.811, 9.323, 20.547], [4.506, 9.445, 18.968], [1.891, 0.517, 21.027], [9.596, 2.292, 19.015], [7.423, 0.508, 23.143], [1.937, 7.39, 20.74], [8.534, 5.759, 22.856], [6.049, 7.502, 24.605], [8.326, 7.43, 19.337], [7.42, 4.009, 23.137], [3.239, 0.602, 19.302], [4.756, 2.256, 24.242], [9.875, 0.359, 20.55], [6.01, 2.262, 22.659], [9.856, 7.564, 20.774], [0.799, 7.508, 24.619], [6.01, 9.252, 22.652], [2.171, 4.005, 23.136], [2.172, 0.504, 23.138], [4.655, 7.433, 17.269], [5.494, 8.111, 15.453], [2.981, 5.199, 16.386], [2.314, 0.967, 14.541], [7.1, 2.298, 18.977], [7.208, 2.282, 12.11], [8.536, 0.211, 17.138], [4.398, 2.337, 18.979], [5.453, 4.453, 17.129], [1.176, 5.75, 16.981], [9.418, 3.593, 15.526], [9.595, 5.828, 18.991], [7.319, 9.297, 19.211], [2.498, 3.447, 14.144], [1.483, 5.029, 18.729], [5.99, 2.972, 16.048], [9.566, 5.348, 14.572], [3.86, 8.979, 14.942], [2.446, 10.167, 15.799], [9.412, 9.081, 16.818], [5.143, 6.235, 15.322], [5.892, 5.095, 13.212]]}, "structure_after_r2SCAN": {"cell_angstrom": [10.5, 10.5, 30.0], "elements": "Si O O O O O O Si O Si O O Si O Si Si O O O O O O O Si O Si Si Si O Si O O Si O Si O O O Si Si O O O O O O Si Si O O O O O O Si Si O O O O O Si Si O O O O Si O Si O Si Hf O O Hf O O Hf Hf Hf O O Hf O O Hf O O O O O O Hf Hf O O Hf O O O O O O O O Hf O O Hf O O Hf Hf O O Hf O O O O O O Hf O Hf O O O Hf O O O Hf Hf Hf Hf O O O O O Hf Hf O Te O O O O O O O Te Te O O Sr O Te O O Te Te O Sr", "tags": "1110101010101110100110010101011000111110100101100001110011010011010000012111122211122211212122121112111211122212212212112221211112122121212122221111111111111111111111", "positions_angstrom": [[8.416, 3.339, 11.476], [2.735, 10.262, 11.392], [4.973, 3.619, 14.804], [4.388, 4.452, 6.214], [2.456, 7.502, 11.638], [7.135, 4.186, 6.147], [2.095, 2.408, 11.908], [8.097, 5.47, 6.522], [9.906, 2.835, 11.303], [2.338, 1.19, 5.958], [6.368, 1.242, 9.958], [5.652, 2.505, 7.591], [5.493, 7.179, 9.761], [6.908, 6.363, 10.129], [9.874, 5.392, 12.877], [0.326, 8.301, 8.583], [8.219, 8.668, 11.775], [5.387, 7.601, 8.192], [7.51, 8.94, 7.125], [6.468, 10.45, 12.306], [3.743, 5.35, 12.599], [2.685, 3.723, 7.926], [7.8, 0.941, 7.716], [1.03, 3.484, 11.138], [9.202, 10.196, 5.57], [6.148, 1.332, 11.557], [0.176, 9.542, 5.901], [3.036, 5.967, 11.303], [9.549, 5.746, 5.822], [3.154, 1.343, 11.245], [9.939, 6.715, 11.978], [5.148, 8.707, 5.93], [6.307, 1.23, 8.363], [0.181, 9.492, 7.515], [1.874, 8.906, 11.066], [7.76, 3.824, 10.088], [9.617, 8.085, 9.651], [4.202, 6.32, 10.173], [7.352, 5.091, 9.218], [5.132, 10.328, 6.186], [8.452, 4.663, 12.449], [1.743, 5.409, 5.986], [5.978, 4.854, 8.428], [1.926, 4.901, 10.701], [0.517, 6.892, 7.793], [3.382, 1.704, 9.675], [4.817, 6.422, 16.895], [0.481, 6.482, 6.219], [0.49, 7.967, 5.433], [2.345, 2.781, 5.501], [3.814, 0.568, 5.641], [5.704, 8.472, 10.746], [1.645, 8.701, 9.464], [0.617, 4.385, 12.681], [2.765, 4.144, 6.356], [6.256, 7.944, 6.861], [1.105, 4.439, 16.019], [6.215, 8.034, 13.334], [8.501, 5.274, 8.098], [4.61, 1.681, 11.923], [6.557, 0.323, 5.523], [7.849, 10.387, 6.454], [6.639, 8.885, 12.004], [0.375, 9.116, 11.714], [1.267, 0.123, 5.329], [1.044, 2.77, 9.61], [5.297, 0.058, 7.812], [2.272, 2.344, 8.672], [1.971, 1.234, 7.542], [5.749, 4.013, 7.037], [7.004, 6.656, 6.242], [9.645, 8.147, 11.278], [10.626, 3.044, 24.134], [8.936, 8.572, 17.011], [7.764, 4.796, 20.87], [1.069, 6.539, 20.422], [10.405, 10.032, 18.614], [4.228, 4.792, 24.56], [2.786, 8.291, 23.039], [5.377, 6.54, 24.127], [3.752, 4.601, 19.27], [2.547, 10.21, 18.951], [4.502, 6.48, 18.641], [10.624, 6.543, 24.142], [6.626, 6.542, 22.542], [6.668, 1.29, 24.508], [1.093, 3.015, 20.423], [2.55, 4.819, 20.899], [9.477, 8.294, 24.569], [5.251, 8.259, 20.49], [9.48, 1.3, 24.568], [10.487, 4.821, 20.692], [9.478, 4.791, 24.564], [5.375, 10.038, 24.132], [1.192, 10.045, 20.425], [1.376, 10.036, 22.557], [2.492, 2.96, 18.988], [9.042, 4.803, 19.184], [2.249, 8.037, 17.697], [1.419, 4.794, 24.507], [7.746, 8.251, 20.919], [5.231, 4.844, 20.642], [7.775, 1.376, 20.888], [3.904, 10.04, 22.745], [7.523, 4.133, 15.146], [9.125, 4.96, 17.123], [3.829, 8.55, 18.986], [9.156, 3.044, 22.745], [1.42, 1.293, 24.507], [8.041, 8.293, 23.035], [3.964, 1.312, 16.991], [4.228, 8.291, 24.559], [10.627, 10.042, 24.144], [6.344, 6.553, 20.468], [9.155, 10.045, 22.758], [3.9, 6.541, 22.743], [8.961, 1.411, 19.176], [1.383, 3.042, 22.551], [7.628, 6.594, 18.942], [5.259, 1.309, 20.729], [1.374, 6.546, 22.555], [3.907, 3.04, 22.75], [6.669, 4.798, 24.507], [6.392, 3.056, 20.447], [4.229, 1.289, 24.563], [6.388, 10.066, 20.442], [5.065, 10.152, 18.866], [2.515, 1.285, 20.926], [10.201, 3.075, 18.918], [8.042, 1.294, 23.04], [2.536, 8.179, 20.686], [9.154, 6.544, 22.754], [6.668, 8.288, 24.503], [8.916, 8.226, 19.208], [8.039, 4.794, 23.035], [3.842, 1.327, 19.216], [5.375, 3.041, 24.139], [10.482, 1.202, 20.556], [6.629, 3.048, 22.557], [10.463, 8.376, 20.604], [1.418, 8.293, 24.517], [6.629, 10.037, 22.55], [2.79, 4.791, 23.034], [2.792, 1.29, 23.036], [4.999, 8.129, 17.054], [6.033, 8.554, 15.313], [3.317, 5.948, 16.298], [2.61, 1.258, 14.534], [7.706, 3.055, 18.897], [7.245, 2.4, 12.128], [9.025, 1.07, 16.999], [4.997, 3.026, 18.91], [5.602, 4.956, 17.185], [1.55, 6.423, 16.96], [9.736, 4.095, 15.636], [10.178, 6.608, 18.893], [7.866, 10.07, 19.09], [2.678, 3.702, 14.134], [1.951, 5.611, 18.638], [6.156, 3.391, 16.193], [9.711, 5.684, 14.476], [4.604, 9.736, 14.831], [3.112, 10.626, 15.848], [10.046, 10.031, 16.745], [5.609, 6.681, 15.348], [6.039, 5.322, 13.292]]}, "run_times": ["melt and quench of 2 cells with the learned potential PET-MAD, 64 runs (166 atoms): 2,461 to 4,590 s each on 4 vCPUs (AMD EPYC, Intel Xeon).", "r²SCAN relaxation, 128 runs (166 atoms): 135 to 1,340 s each on 16 vCPUs (AMD EPYC, Intel Xeon).", "HSE06 single point, 3 runs (166 atoms): 553 to 999 s each on 16 vCPUs (AMD EPYC, Intel Xeon)."]}